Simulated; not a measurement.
{"formula": "Sc6SiP2Te3", "space_group": "C2/m", "property": "relaxed structure and formation energy", "method": {"name": "r²SCAN", "program": "dft", "known_error": "On compounds other than oxides and halides in our tests, it missed measured formation enthalpies by 0.06 eV per atom and volumes by 1.6% on average. Its competing phases and elements may have used any of our builds. Put on one zero, their energies agreed within 0.13 meV per atom in nine of ten, but about one magnetic run in fifty ended in another state."}, "notes": ["A learned potential took the relaxation's first steps, and DFT finished it. No distortion of lower symmetry was looked for, except any that an order of spins or orbitals brings, so the crystal may be unstable against one.", "The values with spin–orbit coupling rest on a further run, with no atom moved. All the others leave it out.", "The hull is built from a list of measured and predicted phases of these elements, in the same method. Most of those were relaxed by a learned potential and then loosely by DFT, which in a few left the potential's cell as it was.", "In our tests the cohesive energies of 22 transition metals missed by 0.4 eV per atom on average, and a compound carries its elements' errors in proportion.", "The states at the Fermi level are averaged over about 0.1 eV.", "A label such as Sc1 counts that element's sites, in the structure's order.", "The formation energy is relative to hcp Sc (ferromagnetic in r²SCAN, unlike the real metal; the moments lower that metal by about 40 meV per Sc atom), diamond Si, black P (measured enthalpies usually start from red P or else from white P, which lies higher) and trigonal Te.", "Our list of phases has no other structure of this formula, so none was compared."], "structure": {"cell": {"a": 17.492, "b": 3.933, "c": 8.066, "beta": 105.26}, "sites": [["Sc", "4i", 0.1586, 0, 0.1084], ["Sc", "4i", 0.1765, 0, 0.5607], ["Sc", "4i", 0.4911, 0, 0.7692], ["Si", "2a", 0, 0, 0], ["P", "4i", 0.3327, 0, 0.6646], ["Te", "2c", 0, 0, 0.5], ["Te", "4i", 0.333, 0, 0.1671]], "relaxed_in": "r²SCAN", "before_relaxation": {"source": "a calculated one from the Alexandria database", "space_group": "C2/m", "cell": {"a": 17.509, "b": 3.924, "c": 8.074, "beta": 105.41}, "sites": [["Sc", "4i", 0.1587, 0, 0.1086], ["Sc", "4i", 0.1768, 0, 0.5603], ["Sc", "4i", 0.4907, 0, 0.7688], ["Si", "2a", 0, 0, 0], ["P", "4i", 0.3328, 0, 0.6649], ["Te", "2c", 0, 0, 0.5], ["Te", "4i", 0.3332, 0, 0.1671]]}}, "values": {"formation_energy_eV_per_atom": -1.416, "energy_above_hull_meV_per_atom": 33, "cohesive_energy_eV_per_atom": 4.95, "band_gap_eV": 0.0, "states_at_fermi_level_per_eV_per_atom": 0.38, "unenhanced_sommerfeld_coefficient_mJ_per_K2_per_mol_of_atoms": 0.9, "density_g_per_cm3": 4.61, "volume_Å3_per_atom": 22.31, "magnetic_order": "none", "formation_energy_with_spin_orbit_eV_per_atom": -1.412, "band_gap_with_spin_orbit_eV": 0.0, "states_at_fermi_level_with_spin_orbit_per_eV_per_atom": 0.38, "dimensions_of_bonding": 3, "is_polar": false, "nearest_neighbours_Å": {"Sc–P": 2.64, "Sc–Si": 2.68, "Sc–Te": 2.96}, "neighbours": {"Sc1": "2 P at 2.66 Å, 1 Si at 2.68 Å, 3 Te (1 at 2.96 and 2 at 3.00 Å) and 3 Sc (1 at 3.58 and 2 at 3.61 Å)", "Sc2": "3 P (1 at 2.64 and 2 at 2.65 Å), 3 Te (2 at 2.98 and 1 at 3.00 Å) and 3 Sc (2 at 3.57 and 1 at 3.58 Å) [ScP₃Te₃ octahedron, angles 82 to 96°]", "Sc3": "1 P at 2.68 Å, 2 Si at 2.68 Å, 3 Te (2 at 2.96 and 1 at 2.98 Å) and 3 Sc (2 at 3.61 and 1 at 3.65 Å)", "Si": "6 Sc at 2.68 Å [octahedron, angles 85 to 95°]", "P": "6 Sc at 2.64 to 2.68 Å", "Te1 and Te2": "6 Sc at 2.96 to 3.00 Å"}, "shortest_distances_of_other_pairs_Å": {"Si–Si": 3.93}, "lowest_mixture_of_other_formulas": [{"formula": "Sc2PTe", "space_group": "P6_3/mmc", "share_of_atoms": 0.667, "formation_energy_eV_per_atom": -1.615, "structure_is_by_analogy": true}, {"formula": "Sc5Te6", "space_group": "P-3m1", "share_of_atoms": 0.153, "formation_energy_eV_per_atom": -1.433, "structure_is_by_analogy": true}, {"formula": "ScSi", "space_group": "Cmcm", "share_of_atoms": 0.125, "formation_energy_eV_per_atom": -0.87, "structure_is_from": "the Materials Project"}, {"formula": "Sc5Si3", "space_group": "P6_3/mcm", "share_of_atoms": 0.056, "formation_energy_eV_per_atom": -0.81, "structure_is_from": "the Materials Project"}], "energy_above_that_mixture_meV_per_atom": 33}, "notes_on_the_results": {"notes": ["Through its 2 P and 3 Te, Sc1 shares edges with 8 Sc, and corners with 9 Sc (Sc–P/Te–Sc 83 to 180°). Through its 3 P and 3 Te, Sc2 shares edges with 12 Sc, and corners with 6 Sc (Sc–P/Te–Sc 180°). Through its 1 P and 3 Te, Sc3 shares edges with 5 Sc, and corners with 10 Sc (Sc–P/Te–Sc 83 to 180°). That count leaves out Si.", "No lower state came from starting with parallel spins."]}, "run_times": {"relaxation_and_ground_state": ["The learned potential PET-MAD, first guess at the structure, which DFT may not use (12 atoms): 14 s on 4 vCPUs (AMD EPYC).", "r²SCAN single point, 2 runs (12 atoms): 15 s (135 k-points, light settings) and 16 s (36 k-points, spin-polarised) on 4 vCPUs (AMD EPYC).", "r²SCAN single point, 3 runs (12 atoms): from 9 s (135 k-points, spin-polarised, light settings) to 13 s (405 k-points) on 16 vCPUs (AMD EPYC), summing to 31 s.", "r²SCAN relaxation, 2 runs (12 atoms, 4 steps): 15 s (160 k-points) and 22 s (405 k-points) on 16 vCPUs (AMD EPYC).", "r²SCAN single point with band energies (12 atoms, 200 k-points, bands at 239 k-points): 18 s on 16 vCPUs (AMD EPYC).", "r²SCAN single point with density of states (12 atoms, 80 k-points, 640-point k-mesh for the density of states): 15 s on 16 vCPUs (AMD EPYC).", "r²SCAN+SOC single point with density of states (12 atoms, 80 k-points, 640-point k-mesh for the density of states): 42 s on 16 vCPUs (AMD EPYC).", "Together these used 41 vCPU-minutes."]}}